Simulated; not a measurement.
{"formula": "LaCuTeS", "space_group": "P2_1/c", "property": "point defect", "of": {"defect": "S on Te's site"}, "method": {"name": "r²SCAN supercell at one k-point, searched from several starting structures in PBEsol, corrected for its size, and set against HSE06's band edges", "program": "VASP 6.6.1, with our DFT code for the band edges and the permittivity, and pydefect 0.10.1 for the correction", "known_error": "This sort of defect wasn't checked systematically, but donors' levels deeper than 0.1 eV were 0.4 eV from measured ones on average, and anion vacancies' 0.6 eV; formation energies were 0.5 eV off for Schottky and Frenkel pairs, nearly all in halides, and a like calculation of neutral oxygen vacancies was 0.8 eV off."}, "notes": ["Charges from +2 to −2 were calculated, in a supercell of 48 atoms whose images lie 10.2 Å apart. There, at one mean-value k-point, away from Γ, VASP relaxed 15 defect structures with PBEsol, and then, with r²SCAN, the best at each charge that the defect held. A relaxation stops, often at its first step in the second functional, once it is predicted to gain under 4 meV more in the first or 8 meV in the second, and that gain is counted. One that runs out of steps may have up to 50 meV left. The size correction (after Kumagai and Oba) uses a static permittivity of 20 to 26 by axis.", "An electron that might trap itself beside it wasn't sought. Only the nearest neighbours are listed, so longer bonds may be left out.", "The remaining notes are on the crystal's structure and ground state.", "r²SCAN puts Cu's and Ag's filled d levels too high, so such a compound's gap is typically 0.6 to 1.1 eV too narrow, and can close.", "With spin–orbit coupling a gap in r²SCAN is usually too narrow, so it needn't be nearer the real one than the gap without."], "caution": "Some of these results are doubtful; see the notes after them.", "values": {"host_band_gap_eV": 1.07, "stable_charges": [0], "transition_levels": [], "formation_energy_with_fermi_level_at_valence_band_top_eV": {"0": 0.3}, "formation_energy_with_fermi_level_in_mid_gap_eV": 0.3, "growth_for_these_energies": {"favours_the_defect": "most", "chemical_potentials_from_elements_at_0_K_eV": {"S": -0.92, "Te": -0.11}, "in_equilibrium_with": ["solid LaCuS₂ from our own calculations"]}, "opposite_growth": {"chemical_potentials_from_elements_at_0_K_eV": {"S": -1.36, "Te": -0.22}, "in_equilibrium_with": ["elemental Cu", "solid Cu₇Te₄ from OQMD", "solid La₆Te₁₁ from our own calculations"], "adds_to_formation_energy_eV": 0.33}}, "structure": {"cell": {"a": 6.514, "b": 7.792, "c": 7.512, "beta": 94.69}, "sites": [["La", "4e", 0.1428, 0.0292, 0.2765], ["Cu", "4e", 0.4289, 0.6541, 0.4564], ["Te", "4e", 0.3805, 0.1088, 0.7228], ["S", "4e", 0.0948, 0.7277, 0.4999]], "relaxed_in": "r²SCAN", "starting_structure": "a measured one from the Crystallography Open Database"}, "ground_state": {"method": "r²SCAN", "program": "our DFT code", "energy_above_hull_meV_per_atom": 0, "magnetic_order": "none"}, "notes_on_the_results": {"notes": ["Aligned by the mean electrostatic potential, HSE06's valence-band top lies 0.37 eV below r²SCAN's, and its conduction-band bottom level with r²SCAN's, whose gap is 0.69 eV with the supercell's settings. These values leave out spin–orbit coupling, which narrows the ground state's gap by 0.14 eV. Unless it is said below, a deep level stays put while those edges move, so its depth changes by that edge's shift.", "The defect is neutral at every Fermi level, with no level in the gap.", "At a charge of 0, it has 3 Cu at 2.34 to 2.49 Å and 3 La at 3.04 to 3.76 Å, where Te had 3 Cu at 2.64 to 2.70 Å and 4 La at 3.26 to 3.63 Å (of which 1 La is now 3.86 Å away).", "Much of the conduction-band bottom lies on La, whose 4f levels r²SCAN misplaces, so the defect's levels are less sure than usual."]}, "run_times": {"this_property": ["Our DFT code, r²SCAN single point (16 atoms, 24 k-points): 17 s on 4 vCPUs (AMD EPYC).", "Our DFT code, HSE06 single point, 2 runs (16 atoms, 48 k-points): 2.9 min each on 32 vCPUs (AMD EPYC).", "Our DFT code, r²SCAN single point with band energies (16 atoms, 54 k-points, bands at 4 k-points): 23 s on 4 vCPUs (AMD EPYC).", "Our DFT code, r²SCAN DFPT Γ-point phonons, permittivity and Born charges with their ground state (16 atoms, 112 k-points, further k-points of its own for the field's response): 10 min on 16 vCPUs (AMD EPYC).", "pydefect, finite-size charge corrections, 12 runs: 2 to 3 s each on 4 vCPUs (AMD EPYC), summing to 34 s.", "Its runs, timed or not, include those on the perfect crystal, and any on an element, but not those behind its hull of competing phases."]}}